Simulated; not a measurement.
{"film": "amorphous InGaZnO₄ of low density (5.24 g/cm³)", "defect": "one added H", "method": "Plane-wave PAW DFT in VASP 6.6.1, with the potentials In_d, Ga_d_GW, Zn, O and H, at 450 eV, in a periodic amorphous cell of about 72 metal atoms, made self-consistent at the one k-point (¼, ¼, ¼). Each run begins with a rough one in PBEsol, which in a charged cell gives a BRMIX warning, as it starts from neutral atoms. Every run is a single point at a structure that r²SCAN relaxed in our DFT code, in a cell that a learned potential had quenched. A defect's structure is a minimum from a search about one site. It needn't be the lowest there, nor its charge the stable one. The cell has one defect for about 100 O, and a uniform background cancels any charge. Its O are matched to the perfect film's by the least movement, which also names any vacant site, and a distance from the defect is from the nearest of that site and its H. r²SCAN and LAK are meta-GGAs, and HSE06 is a screened hybrid. A shift is a core electron's binding energy, as XPS sees it, less its element's mean in the perfect cell. An initial-state shift has no hole, and is that of the depth of r²SCAN's 1s level, for the metals too. A shift with the hole comes from the cost in total energy of taking an electron from one atom's O 1s, In 3d, Ga 2p or Zn 2p shell and out of the cell, while the valence electrons relax, without spin, and the atoms and the other core electrons are held. That cost less the 1s level's depth is set against its mean over eight O, or two atoms of that metal, drawn at random from the perfect cell, and the difference is added to the initial-state shift. A defect's cell is aligned with the perfect one on the levels of the half of the atoms that lie furthest from the defect. The atoms described are any hydroxyl's O, the nearest metal to any H on metal and, where electrons are trapped, the nearby metal or pair of metals whose spheres gain most s electrons in r²SCAN. Beside an H, those must also match the metals that hold the electrons in our DFT code. If that leaves no O or no metal, the most changed one is added, which is that within 4 Å whose 1s level the defect moves most, up or down. In, Ga and Zn count as bonded to O within 2.65, 2.35 and 2.5 Å, and to H within 2.45, 2.2 and 2.25, and H to O within 1.3.", "film's_making": "The film is modelled by 8 cubic, periodic and stoichiometric cells of 168 atoms, with no surface and no hydrogen of their own. A learned potential cooled each from a melt, at 10 K/ps from 1,900 to 700 K, in a swollen box that it then released, which left it less dense, with wider voids. r²SCAN relaxed the cells to zero pressure, though a cube keeps a shear stress of about 1 GPa, and aged them: it put a vacancy (neutral, and +2) or a proton at each O, or a hydride beside each metal atom, relaxed, undid that and relaxed again, and kept any form that was over 0.04 eV lower with no O–O or metal–metal bond. A wider search can still find lower ones. A sputtered or ALD film isn't made so, and its structure may differ.", "known_errors": "An initial-state shift can have the wrong sign beside a defect: in our first 450 or so defects, r²SCAN's hole added 0.4 to 1.0 eV at a hydroxyl, and took 0.3 to 1.0 eV from a metal with trapped electrons, 0.2 ± 0.1 from a hydride's metal and 0.1 ± 0.2 from an O beside a vacancy. Beside a charged defect that was alone, with no free carriers, the shifts would be roughly 0.2 eV higher for each positive charge and lower for each negative one, which can be 100% of them, and that isn't added. The few drawn atoms leave the zero of the shifts with a hole unsure by about 0.04 eV, or 8% of a shift of 0.5 eV. In five defects' cells, a cutoff of 600 eV or four k-points moved r²SCAN's shifts by at most 0.01 eV, or 2% of their mean size. Between gases, such shifts were within about 5% of those of PySCF with all electrons, though each metal had only two or three gases. No larger cell was tried, and no second code has repeated a film.", "lab_check": "Against hydroxyls' measured O 1s shifts in eight crystalline hydroxides and oxyhydroxides, r²SCAN's were 14% (0.16 eV) off on average, mostly too small, which passes our bar of 25%. LAK's and HSE06's were 12% off. In amorphous InGaZnO₄, ZnGa₂O₄ and ZnAl₂O₄, seven separations of O 1s from a metal's line, less the same in that metal's own oxide, were 92% (0.23 eV) off in r²SCAN, which misses that bar, though the sources themselves scatter by 0.1 to 0.3 eV. The shifts of metal–metal bonds in GaSe and InSe had the right sign and were 33% too small, but are too few for a test. No shift at a vacancy or a hydride was checked.", "series": "XPS shifts: added H atoms in amorphous InGaZnO₄ of low density (5.24 g/cm³)", "cell": {"name": "cell 2, site 98", "atoms_with_no_defect": "In24 Ga24 Zn24 O96", "side_Å": 13.11, "film's_density_g/cm³": 5.24}, "charge": "−1", "hydrogen_is": "H on metal", "atoms_within_4_Å_of_the_defect_or_described_below,_by_their_numbers_in_this_cell,_xyz_in_Å": "H 168: 0.00 0.00 0.00; Zn 49: -0.39 -0.51 1.51; In 10: -0.83 1.38 -1.11; O 99: -2.31 -0.17 -1.47; O 98: 0.92 -2.04 1.59; O 138: 0.87 0.96 -2.42; O 112: 0.36 2.79 -0.12; O 119: -2.35 -0.71 1.43; O 94: 1.79 -1.69 -1.53; Ga 44: 2.09 -2.05 0.22; O 111: -0.05 0.92 2.83; Ga 38: 2.32 -0.02 -2.03; O 78: -2.17 2.45 0.33; O 86: 3.10 0.95 -0.61; In 20: -0.19 2.74 1.87; Ga 41: -3.04 -1.37 -0.21; Zn 60: 2.25 2.57 -0.01", "about_this_form": ["This form came from a search for H on metal, which usually isn't the lowest at this charge: in r²SCAN a hydroxyl beside a metal–metal bond is often lower."], "atoms": [{"line": "O 1s of atom 112", "is": "the most changed O within 4 Å", "neighbours_(and_how_many_O_each_metal_has)": "Zn at 1.91 Å (4 O), In at 2.06 Å (5 O), In at 2.10 Å (5 O)", "from_the_defect_Å": 2.82, "in_the_perfect_film": "Zn at 2.03 Å (4 O), Zn at 2.09 Å (4 O), In at 2.09 Å (5 O), In at 2.16 Å (4 O)", "moved_from_there_Å": 1.62, "initial-state_shift_in_r²SCAN_eV": -1.29, "of_which_the_change_from_the_perfect_film_eV": -1.19, "shift_with_the_hole_eV": {"r²SCAN": -1.46, "LAK": -1.51, "HSE06": -1.52}}, {"line": "Zn 2p of atom 49", "is": "the nearest metal to an H on metal", "neighbours": "O at 1.97, 1.97 and 2.02 Å; H at 1.64 Å; nearest metal Zn at 3.10 Å", "from_the_defect_Å": 1.64, "in_the_perfect_film": "O at 1.98, 1.98, 1.98 and 2.09 Å; nearest metal Zn at 3.00 Å", "moved_from_there_Å": 0.27, "initial-state_shift_in_r²SCAN_eV": 0.01, "of_which_the_change_from_the_perfect_film_eV": 0.04, "shift_with_the_hole_eV": {"r²SCAN": -0.22, "LAK": -0.28, "HSE06": -0.24}}], "other_atoms_within_4_Å": {"columns": "the atom (and its neighbours), its distance from the defect in Å, its initial-state shift in r²SCAN, and the change in that from the perfect film, in eV", "rows": ["In 10 (5 O and 1 H, was 5 O) 1.96 -0.59 -0.39", "O 99 (In2Ga) 2.74 0.01 -0.26", "O 98 (InGaZn) 2.74 0.10 -0.19", "O 138 (In2Ga) 2.75 -0.55 -0.15", "O 119 (Ga2Zn) 2.84 -0.22 -0.22", "O 94 (Ga2Zn) 2.90 -0.35 -0.16", "Ga 44 (4 O) 2.94 0.03 -0.02", "O 111 (InZn2) 2.97 -0.34 0.02", "Ga 38 (4 O) 3.08 -0.35 -0.09", "O 78 (In3Zn, was In2Zn) 3.29 -0.47 -0.28", "O 86 (Ga2Zn) 3.30 0.05 0.03", "In 20 (5 O, was 4 O) 3.32 -0.01 -0.47", "Ga 41 (4 O) 3.34 0.12 -0.06", "Zn 60 (4 O) 3.42 -0.77 -0.61"]}, "initial-state_shifts_in_r²SCAN_of_the_cell's_96_O": {"mean_change_from_the_perfect_film_of_the_9_within_4_Å_eV": -0.27, "greatest_eV": {"here": 0.97, "at_the_same_sites_in_the_perfect_film": 0.97}, "number_over_+0.8_eV": {"here": 1, "at_the_same_sites_in_the_perfect_film": 1}}, "rough_addition_to_the_shifts_beside_the_defect_if_it_were_alone,_with_no_background_or_free_carriers,_as_a_point_charge_in_the_film's_calculated_static_permittivity_eV": -0.26, "mean_seconds_for_one_hole_on_16_vCPUs,_with_the_last_two_starting_from_r²SCAN's_orbitals": {"the start in PBEsol": 332, "r²SCAN": 558, "LAK": 619, "HSE06": 3332}, "run_times": ["r²SCAN ground state, with core levels and field gradients, in VASP, 2 runs (168 to 169 atoms): 529 to 1,088 s each on 16 vCPUs (AMD EPYC, Intel Xeon).", "single points with a core hole in r²SCAN, then LAK, then HSE06, in VASP, 2 runs (169 atoms): 4,424 to 5,260 s each on 16 vCPUs (AMD EPYC).", "LAK ground state, with core levels and field gradients, in VASP (169 atoms): 650 s on 16 vCPUs (AMD EPYC).", "HSE06 ground state, with core levels and field gradients, in VASP (169 atoms): 3,601 s on 16 vCPUs (AMD EPYC)."]}